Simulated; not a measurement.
{"formula": "ScRh3Ge2", "space_group": "P6_3/mmc", "property": "electric field gradients and quadrupole couplings", "method": {"name": "r²SCAN", "program": "dft", "known_error": "In our tests on 74 crystals, 83 quadrupole couplings of various elements lay typically 10% from the measured ones, and within 25% four times in five, though small ones can be far off."}, "notes": ["The gradients are for atoms at rest. Vzz is the tensor's principal value of largest size. A coupling is the size of eQVzz/h, for the isotope's tabulated quadrupole moment Q (Stone, IAEA, INDC(NDS)-0833, 2021). A site's number counts its element's sites in the structure's order."], "caution": "Some of these results are doubtful; see the notes after them.", "structure": {"cell": {"a": 4.239, "c": 11.671}, "sites": [["Sc", "2b", 0, 0, 0.25], ["Rh", "2a", 0, 0, 0], ["Rh", "4f", "1/3", "2/3", 0.1238], ["Ge", "4f", "1/3", "2/3", 0.5949]], "relaxed_in": "r²SCAN", "starting_structure": "a calculated one from the Alexandria database"}, "values": {"sites": {"Sc": {"Vzz_1e21_V_per_m2": -1.33, "asymmetry": 0.0, "Vzz_axis": "along c (towards a neighbouring Rh)", "isotope": "45Sc", "quadrupole_coupling_size_MHz": 7.05, "highest_NQR_line_MHz": 1.51}, "Rh1": {"Vzz_1e21_V_per_m2": -0.17, "asymmetry": 0.0}, "Rh2": {"Vzz_1e21_V_per_m2": -0.74, "asymmetry": 0.0}, "Ge": {"Vzz_1e21_V_per_m2": 8.07, "asymmetry": 0.0, "isotope": "73Ge", "quadrupole_coupling_size_MHz": 38.3, "highest_NQR_line_MHz": 6.38}}}, "ground_state": {"method": "r²SCAN", "program": "dft", "energy_above_hull_meV_per_atom": 9, "magnetic_order": "none"}, "notes_on_the_results": {"notes": ["At Rh1, Rh2 and Ge, a coarser mesh of k-points may change the gradient by up to a quarter, or by 0.04 × 10²¹ V/m² where it is small."]}, "run_times": {"this_property": ["r²SCAN single point with electric field gradients (12 atoms, 1,350 k-points): 11 s on 16 vCPUs (AMD EPYC).", "r²SCAN single point with electric field gradients (12 atoms, 720 k-points): 20 s on 4 vCPUs (AMD EPYC).", "Together these used 4.3 vCPU-minutes."]}}